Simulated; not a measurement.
{"title": "H₂O breaking the Ge–Ge chain bond of (*Ge)(*GeH)GeF₂, on Ge(110), with one H on each top Ge atom (after 1 HF)", "sort": "cleavage of a chain bond", "process": "chemical etching, by neutral molecules or atoms in a vacuum, with no ions, light or solvent", "equation": "(*Ge)(*GeH)GeF₂ + H₂O(g) → (*Ge)GeF₂(OH) + *GeH₂", "notation": "A star marks an atom that is bound to the rest of the solid, a dot a dangling bond, and (g) one molecule or atom in the gas.", "surface": "Ge(110), with one H on each top Ge atom. On the reacting Ge atom, F took the place of H. The surface had already been through (*Ge)(*GeH)₂GeF + HF(g) → (*Ge)(*GeH)GeF₂ + *GeH₂. Each earlier step gave the lowest such product that a search found, whatever its barrier.", "molecules": ["H₂O, water"], "series": [{"series": "A molecule breaks one of a surface atom's bonds (the proton's relay: none; the surface: Ge(110), with one H on each top Ge atom; the site: 1; the bond: to *GeH (a chain bond); the atom's end groups: F₂; the atom's bonds to the solid: 2; the earlier steps: 1 × HF)", "what_changes": "the etchant", "here": "H₂O"}, {"series": "A molecule breaks one of a surface atom's bonds (the etchant: H₂O; the proton's relay: none; the surface: Ge(110), with one H on each top Ge atom; the site: 1; the atom's end groups: F₂; the atom's bonds to the solid: 2; the earlier steps: 1 × HF; the kind of bond: one to the solid)", "what_changes": "the bond", "here": "to *GeH (a chain bond)"}, {"series": "A molecule breaks one of a surface atom's bonds (the etchant: H₂O; the proton's relay: none; the atom's end groups: F₂; the atom's bonds to the solid: 2; the earlier steps: 1 × HF; the kind of bond: one to the solid)", "what_changes": "the surface and its site, and where an atom has unlike bonds the one that breaks", "here": "Ge(110), with one H on each top Ge atom; site 1; (*Ge)(*GeH)GeF₂; bond to *GeH (a chain bond)"}, {"series": "A molecule breaks one of a surface atom's bonds (the etchant: H₂O; the proton's relay: none; the surface: Ge(110), with one H on each top Ge atom; the site: 1; the atom's end groups at first: F; the kind of bond: one to the solid; the earlier steps' gas: HF)", "what_changes": "the number of earlier steps on that atom, and where an atom has unlike bonds the one that breaks", "here": "1, (*Ge)(*GeH)GeF₂, bond to *GeH (a chain bond)"}], "method": {"slab": "The slab was cut from the bulk crystal, with 5 atomic layers and an H-capped back. The lowest layer and its H are held. For this record DFT relaxed all but the 24 held atoms of the slab's 86 (Ge₆₀H₂₄F₂), in a periodic cell of 12.00 by 11.31 Å at 90° (1.36 nm²) that is 27.5 Å high. The cell's sides and the held atoms' places were set beforehand, with our DFT code, another plane-wave PAW code.", "dft": "Plane-wave PAW DFT in VASP 6.6.1, with a cutoff of 500 eV, a 2×2 mesh of k-points shifted from Γ by 0.5 and 0.5 of a step, Gaussian smearing of 0.01 eV and a dipole correction. Each gas is one molecule in a box, at the same cutoff. The PAW datasets are VASP's F_GW_new, Ge_GW, Ge_d, H_GW and O_GW_new, whose projectors are applied in real space on slabs. Of an element's two, the one with the d shell as valence is for its atoms in the bonds that the search named, those that leave, those bound to N, O or F before the step, and a gas's. Structures were converged on r²SCAN+rVV10's own forces, to 0.045 eV/Å unless a doubt says otherwise, by our optimiser, in which a learned potential only chooses the next point. Each energy is then a single point from a fresh start, with its total moment held at a whole number. Where a closed shell on a slab had orbitals that polarise easily, or a narrow gap, a start with opposed moments was tried too, and a triplet if that won, if the gap was narrow or, in r²SCAN+rVV10, if one atom had filled and empty levels close together. A molecule with a small gap was tried at other total moments. Other methods began from r²SCAN+rVV10's moments, and on a slab kept an open shell's total. The lowest state is given, and that search can miss a lower one. The values in HSE06-D3(BJ), rev-vdW-DF2 and RPBE are such single points on r²SCAN+rVV10's structures, and not those methods' own minima or saddles. RPBE has no dispersion term, so can put a state that dispersion binds, as it does a large adsorbed molecule, far too high. Short launches in RPBE start each run, seed its spins, and print the charges of r²SCAN+rVV10's orbitals, which they then hold still. Their energies and forces, of which VASP can warn, aren't used. HSE06's exact exchange is on VASP's coarser grid (PRECFOCK = Fast), which by an estimate puts about 1% of such cases off by 0.02 to 0.05 eV, or over 10% of a small value.", "search": "Paths were searched with the potential PET-MAD (PET-MAD-S 1.6, learned from r²SCAN without spin), with D3(BJ) added. From 1 choice of reacting atoms it relaxed 96 poses with the bonds half made, tried to climb from 4 of them to saddles, and drove the bonds from 26 other starts, and found 3 paths, repeats included. 4 of the lowest paths were then tried in DFT. The record gives one that runs downhill from the gas if there is one, and otherwise the lowest, preferring those without side reactions. Each saddle has a negative curvature in DFT, and was followed down on both sides. A lower path, or another reaction altogether, may exist. Any barrier between the gas and the path's start wasn't searched for in DFT. Beside those counts, a second search from 22 new starts, with another learned potential, offered DFT two further paths. The path that is given came from it. The lowest product was also sought by a second search, from new starts.", "clusters": "A value “on a cluster” is the slab's in HSE06-D3(BJ), plus the named method's less HSE06-D3(BJ)'s on H12F2Ge5O, which is cut from each structure around the reacting atoms, with H on its 8 cut bonds. A gas is its own cluster. Those runs are PySCF's, all-electron and scalar-relativistic (X2C), with density fitting and no counterpoise correction. The functionals are in x2c-TZVPPall with added diffuse functions, and the VV10 and rVV10 terms are evaluated on densities that were converged without them. Whatever the cluster leaves out, such as most of a molecule's binding by dispersion, stays the hybrid's. As a test of the cut, the change from r²SCAN+rVV10 to HSE06-D3(BJ) in the barrier differs by 0.07 eV between cluster and slab, or 5% of that value. In six steps of deposition, ωB97M-V's values on a cluster lay a mean 0.07 eV (6%) from its values on the whole slab in our DFT code, mostly binding more, and 0.19 eV (25%) for one adsorption.", "zero_point_terms": "They are harmonic, from the vibrations of 12 atoms at and around the reacting bonds, with all the others held. DFT's are from central differences of 0.03 Å, which soften the turning of an X–H, so that a free H₂'s or HF's reads up to about 200i cm⁻¹. "}, "known_errors": ["Where 17 saddles from the same search were set against experiments, mostly for small molecules on silicon and metals, r²SCAN+rVV10's energy from the gas was off by 0.38 eV on average (70% of their mean size), and too low in 16. Against seven measured activation energies of eliminations from silanes, halodisilanes and germanes in the gas, r²SCAN+rVV10 with zero-point terms was off by 0.18 eV on average (8%), and missed our mark on the changes between like reactions (0.28 eV off, or about 100% of their mean size). On those molecules ωB97M-V (7%) and CCSD(T) (5%) met our marks. The highest step of one atom's removal didn't predict the measured activation energies of eight whole etches of Si and SiO₂, and missed our mark. Three of those, all by halogens or their atoms, had a stage for which no path to a stable product was found, and the other five were off by 0.8 eV on average (about 80%). These checks, and any counts of repeated searches, are from calculations in our DFT code, another code. The quickest 26 of 28 steps that were searched afresh in both codes had the same sort of outcome, though in one a search found only a part of the path. Their r²SCAN+rVV10 barriers and other energies differed by a mean 0.018 eV (under 2%), and by at most 0.05 eV but for two reaction energies (0.13 and 0.28 eV), whose searches probably found different products. The other 2 weren't compared.", "In a random 44 steps with a whole barrier, a harder search from another seed moved that by a mean 0.04 eV (3%), and lowered no highest saddle by over 0.05 eV, but in two it found only a barrier 0.3 or 0.5 eV (5 or 48%) higher. Of eight with a partial or stray path, it lowered one by 1.05 eV (75% of those barriers' mean). Of 11 with no barrier, it gave a saddle in one. ", "Energies are electronic ones, extrapolated to no smearing, with no zero-point, thermal or entropy terms and no spin–orbit coupling. They hold for this slab and coverage, and the slab's size wasn't varied for this case.", "A surface that earlier steps prepared may not be in its lowest form. ", "An earlier step can leave the site far uphill, by up to 4 eV on diamond and SiC and about 1 eV on H-ended (110) faces of Si and Ge. The next step can relieve that strain, which may then be half or more of its reaction energy."], "reacting_bonds": {"mechanism_searched": "The reacting Ge atom gains OH, and the Ge atom from which it parts gains H.", "site_and_mechanism": "directly", "bonds_to_form": ["Ge49–O87", "Ge57–H88"], "bonds_to_break": ["O87–H88", "Ge49–Ge57"]}, "outcome": "One saddle was found on the path.", "values": [{"quantity": "barrier", "definition": "The energy of the saddle less that of the path's start.", "eV": {"r²SCAN+rVV10": 1.5, "HSE06-D3(BJ)": 1.64, "rev-vdW-DF2": 1.44, "RPBE": 1.77, "ωB97M-V on a cluster": 1.74}, "agreement": "The slab's 3 methods with dispersion span 0.20 eV, or 13% of r²SCAN+rVV10's value.", "zero_point_term_to_add_eV": {"r²SCAN+rVV10": -0.09}}, {"quantity": "saddle's energy from the gas", "definition": "The energy of the saddle less that of the reactants apart. It's negative where the saddle lies below the gas's level.", "eV": {"r²SCAN+rVV10": 1.17, "HSE06-D3(BJ)": 1.37, "rev-vdW-DF2": 1.16, "RPBE": 1.73, "ωB97M-V on a cluster": 1.44}, "agreement": "The slab's 3 methods with dispersion agree on the sign, and span 0.21 eV, or 18% of r²SCAN+rVV10's value. RPBE, without dispersion, has the same sign as r²SCAN+rVV10.", "zero_point_term_to_add_eV": {"r²SCAN+rVV10": -0.02}}, {"quantity": "reverse barrier", "definition": "The energy of the saddle less that of the path's end.", "eV": {"r²SCAN+rVV10": 0.86, "HSE06-D3(BJ)": 0.91, "rev-vdW-DF2": 0.73, "RPBE": 0.73, "ωB97M-V on a cluster": 1.1}, "agreement": "The slab's 3 methods with dispersion span 0.18 eV, or 21% of r²SCAN+rVV10's value.", "zero_point_term_to_add_eV": {"r²SCAN+rVV10": -0.03}}, {"quantity": "adsorption energy", "definition": "The energy of the path's start less that of the reactants apart. It's negative where the gas binds, before it reacts. Only places near the reacting sites were searched.", "eV": {"r²SCAN+rVV10": -0.33, "HSE06-D3(BJ)": -0.27, "rev-vdW-DF2": -0.28, "RPBE": -0.04, "ωB97M-V on a cluster": -0.3}, "agreement": "The slab's 3 methods with dispersion agree on the sign, and span 0.06 eV, or 18% of r²SCAN+rVV10's value. RPBE, without dispersion, has the same sign as r²SCAN+rVV10.", "zero_point_term_to_add_eV": {"r²SCAN+rVV10": 0.07}}, {"quantity": "reaction energy", "definition": "The energy of the path's end less that of the reactants apart. It's negative where the step releases energy. The product is the minimum in which this path ends, and may not be the lowest.", "eV": {"r²SCAN+rVV10": 0.31, "HSE06-D3(BJ)": 0.46, "rev-vdW-DF2": 0.43, "RPBE": 1.0, "ωB97M-V on a cluster": 0.34}, "agreement": "The slab's 3 methods with dispersion agree on the sign, and span 0.15 eV, or 48% of r²SCAN+rVV10's value. RPBE, without dispersion, has the same sign as r²SCAN+rVV10.", "zero_point_term_to_add_eV": {"r²SCAN+rVV10": 0.01}}], "rate_constants": {"about": "log₁₀ of rates in s⁻¹ over one saddle at one site, by harmonic transition-state theory. Each takes its method's energies, and r²SCAN+rVV10's quantum vibrations of the atoms that the zero-point terms cover, with those under 50 cm⁻¹ raised to that. The spread is that of the methods with dispersion. It isn't the whole error, since tunnelling, other paths, anharmonic motion and the other atoms' entropy are left out. None is given where a barrier is too low for the theory, or from a molecule that the method binds by under 3kT. They haven't been checked against measurements, and aren't rates of growth or etching.", "tables": [{"of": "From the gas over the saddle. It's for a free site and an ideal gas at 1 Torr, and holds while adsorbed molecules mostly desorb again. None is given where they would mostly fill the site.", "rates": [{"celsius": 25, "log10_per_second": {"r²SCAN+rVV10": -17.1, "HSE06-D3(BJ)": -20.5, "rev-vdW-DF2": -16.9, "RPBE": -26.6, "ωB97M-V on a cluster": -21.7}, "spread_in_decades": 4.8}, {"celsius": 250, "log10_per_second": {"r²SCAN+rVV10": -9.0, "HSE06-D3(BJ)": -10.9, "rev-vdW-DF2": -8.9, "RPBE": -14.4, "ωB97M-V on a cluster": -11.6}, "spread_in_decades": 2.7}, {"celsius": 600, "log10_per_second": {"r²SCAN+rVV10": -4.5, "HSE06-D3(BJ)": -5.7, "rev-vdW-DF2": -4.5, "RPBE": -7.8, "ωB97M-V on a cluster": -6.1}, "spread_in_decades": 1.6}]}, {"of": "From the path's start over the saddle. The molecule can desorb instead, so this doesn't rank gases by how readily they react.", "rates": [{"celsius": 25, "log10_per_second": {"r²SCAN+rVV10": -12.1, "HSE06-D3(BJ)": -14.3, "rev-vdW-DF2": -10.9, "RPBE": null, "ωB97M-V on a cluster": -16.1}, "spread_in_decades": 5.2}, {"celsius": 250, "log10_per_second": {"r²SCAN+rVV10": -2.1, "HSE06-D3(BJ)": -3.4, "rev-vdW-DF2": -1.5, "RPBE": null, "ωB97M-V on a cluster": -4.4}, "spread_in_decades": 2.9}, {"celsius": 600, "log10_per_second": {"r²SCAN+rVV10": 3.2, "HSE06-D3(BJ)": null, "rev-vdW-DF2": null, "RPBE": null, "ωB97M-V on a cluster": 1.8}}]}, {"of": "Backwards from the path's end over the saddle.", "rates": [{"celsius": 25, "log10_per_second": {"r²SCAN+rVV10": -1.9, "HSE06-D3(BJ)": -2.7, "rev-vdW-DF2": 0.4, "RPBE": 0.4, "ωB97M-V on a cluster": -5.9}, "spread_in_decades": 6.3}, {"celsius": 250, "log10_per_second": {"r²SCAN+rVV10": 4.2, "HSE06-D3(BJ)": 3.7, "rev-vdW-DF2": 5.5, "RPBE": 5.4, "ωB97M-V on a cluster": 1.9}, "spread_in_decades": 3.6}, {"celsius": 600, "log10_per_second": {"r²SCAN+rVV10": 7.4, "HSE06-D3(BJ)": 7.1, "rev-vdW-DF2": 8.1, "RPBE": 8.1, "ωB97M-V on a cluster": 6.0}, "spread_in_decades": 2.1}]}]}, "notes": ["A separate search over sites and conformers found no product of this equation alone that lies more than 0.05 eV below this path's."], "states": {"about": "All of these are r²SCAN+rVV10's, unless a key names another method. An atom's number is its place in the cell, and a bonded neighbour is any atom within about 1.3 times the sum of the covalent radii, which at a saddle can be a mere contact. Energies count from the surface before the step, with any arriving gas far away. An imaginary wavenumber is from DFT's curvature along a direction that the optimiser's model gave, so its size is roughly a lower limit. Stiff vibrations are the harmonic ones above 1300 cm⁻¹, of the atoms around the reacting bonds alone. A slab's gap and edges are those of the whole thin slab at its k-points, surface states and underside included, so they aren't the material's own. Those points omit Γ, so they can overstate even the slab's gap, and serve only to compare states. Where a molecule has no bound empty level, its LUMO is a state of its box. The dipole is the whole cell's, and is positive where its positive end is on top. Bader's charges are left out where their basins were doubtful, and on a slab with covalent bonds between like atoms, where their signs can mislead. Hirshfeld's are on another scale, and are usually several times smaller. ", "in_order": [{"state": "the surface before the step", "is": "a minimum", "lengths_Å": {"Ge49–Ge57": 2.46}, "stiff_vibrations_per_cm": [2062, 2101], "bonded_neighbours_Å": {"Ge49": "F85 1.76, F84 1.77, Ge45 2.44, Ge57 2.46", "Ge57": "H80 1.54, Ge51 2.45, Ge40 2.45, Ge49 2.46"}, "hirshfeld_charges_e": {"Ge49": 0.33, "Ge57": 0.07}, "gap_eV": {"r²SCAN+rVV10": 2.05, "HSE06-D3(BJ)": 2.41}, "band_edges_from_the_vacuum_eV": {"r²SCAN+rVV10": {"highest_filled": -5.24, "lowest_empty": -3.19}, "HSE06-D3(BJ)": {"highest_filled": -5.42, "lowest_empty": -3.01}}, "dipole_e_Å": -0.22}, {"state": "the arriving gas", "is": "a molecule of H₂O", "lengths_Å": {"O87–H88": 0.96}, "stiff_vibrations_per_cm": [1629, 3778, 3882], "bonded_neighbours_Å": {"O87": "H88 0.96, H89 0.96", "H88": "O87 0.96"}, "hirshfeld_charges_e": {"O87": -0.31, "H88": 0.15}, "homo_lumo_gap_eV": {"r²SCAN+rVV10": 7.19, "HSE06-D3(BJ)": 7.95}}, {"state": "the path's start", "is": "a minimum", "energy_eV": -0.33, "lengths_Å": {"Ge49–O87": 3.09, "Ge57–H88": 3.5, "O87–H88": 0.96, "Ge49–Ge57": 2.45}, "stiff_vibrations_per_cm": [1650, 2091, 2096, 3742, 3824], "bonded_neighbours_Å": {"Ge49": "F85 1.77, F84 1.78, Ge57 2.45, Ge45 2.46", "Ge57": "H80 1.53, Ge51 2.45, Ge40 2.45, Ge49 2.45", "O87": "H89 0.96, H88 0.96", "H88": "O87 0.96"}, "hirshfeld_charges_e": {"Ge49": 0.32, "Ge57": 0.08, "O87": -0.29, "H88": 0.14}, "gap_eV": {"r²SCAN+rVV10": 2.02, "HSE06-D3(BJ)": 2.39}, "dipole_e_Å": -0.27}, {"state": "the saddle", "is": "a saddle", "energy_eV": 1.17, "lengths_Å": {"Ge49–O87": 1.94, "Ge57–H88": 1.91, "O87–H88": 1.13, "Ge49–Ge57": 3.55}, "angles_deg": {"H88–O87–Ge49": 99, "Ge57–Ge49–O87": 58, "O87–H88–Ge57": 163, "Ge49–Ge57–H88": 39}, "imaginary_wavenumber_per_cm": 213, "stiff_vibrations_per_cm": [1448, 1983, 2032, 3683], "bonded_neighbours_Å": {"Ge49": "F85 1.75, F84 1.77, O87 1.94, Ge45 2.54", "Ge57": "H80 1.56, H88 1.91, Ge40 2.44, Ge51 2.45", "O87": "H89 0.97, H88 1.13, Ge49 1.94", "H88": "O87 1.13, Ge57 1.91"}, "hirshfeld_charges_e": {"Ge49": 0.43, "Ge57": -0.03, "O87": -0.18, "H88": 0.05}, "gap_eV": {"r²SCAN+rVV10": 1.49, "HSE06-D3(BJ)": 1.88}, "dipole_e_Å": -0.02}, {"state": "the path's end", "is": "a minimum", "energy_eV": 0.31, "lengths_Å": {"Ge49–O87": 1.78, "Ge57–H88": 1.53, "O87–H88": 2.43, "Ge49–Ge57": 3.53}, "stiff_vibrations_per_cm": [2055, 2090, 2112, 3745], "bonded_neighbours_Å": {"Ge49": "F85 1.76, F84 1.77, O87 1.78, Ge45 2.51", "Ge57": "H80 1.53, H88 1.53, Ge40 2.40, Ge51 2.41", "O87": "H89 0.97, Ge49 1.78", "H88": "Ge57 1.53"}, "hirshfeld_charges_e": {"Ge49": 0.45, "Ge57": 0.11, "O87": -0.28, "H88": -0.08}, "gap_eV": {"r²SCAN+rVV10": 1.83, "HSE06-D3(BJ)": 2.22}, "dipole_e_Å": -0.13}]}, "structures": {"about": "Positions in Å of the reacting groups and the atoms that hold them, with the vacuum along +z. The minima and saddles are r²SCAN+rVV10's. The slab is periodic in its plane, so two bonded atoms may be printed a cell apart.", "the path's start": "Ge40 7.97 4.22 13.23; Ge45 6.00 -0.08 13.22; Ge49 6.45 1.05 15.36; Ge51 10.05 1.47 15.24; Ge57 8.06 2.90 15.30; H80 8.01 3.83 16.51; F84 7.53 -0.13 16.14; F85 5.13 0.70 16.50; O87 7.13 1.70 18.30; H88 7.56 0.87 18.10; H89 6.19 1.47 18.30", "the saddle": "Ge40 8.01 4.20 13.28; Ge45 6.03 -0.18 13.21; Ge49 5.74 0.47 15.64; Ge51 9.92 1.51 15.19; Ge57 8.10 3.12 15.47; H80 8.98 4.21 16.15; F84 6.49 -0.87 16.53; F85 4.13 0.12 16.20; O87 6.16 1.59 17.17; H88 6.84 2.33 16.66; H89 6.70 1.05 17.78", "the path's end": "Ge40 8.06 4.34 13.14; Ge45 5.99 -0.18 13.30; Ge49 5.96 0.23 15.77; Ge51 9.94 1.47 15.18; Ge57 8.06 2.99 15.12; H80 7.94 3.83 16.39; F84 6.12 -1.40 16.43; F85 4.34 0.43 16.42; O87 7.02 1.03 16.95; H88 6.72 2.28 14.88; H89 7.10 0.44 17.71"}, "run_times": ["search for the lowest product with the learned potential PET-MAD and D3(BJ), 2 runs (86 to 89 atoms): 179 to 229 s each on 16 vCPUs (Intel Xeon).", "relaxations with the learned potential PET-MAD and D3(BJ) (86 atoms): 174 s on 8 vCPUs (AMD EPYC).", "search for the step's paths with the learned potential PET-MAD and D3(BJ) (89 atoms): 7,298 s on 16 vCPUs (AMD EPYC).", "starts for a second search with the learned potential PET-MAD and D3(BJ) (89 atoms): 167 s on 8 vCPUs (Intel Xeon).", "searches for saddles and their ends with a learned potential, and not DFT (89 atoms): 26 s on one shared H100.", "single points on a second search's paths with the learned potential PET-MAD and D3(BJ) (89 atoms): 55 s on 4 vCPUs (Intel Xeon).", "first guesses at the step's saddles with the learned potential PET-MAD and D3(BJ) (89 atoms): 251 s on 16 vCPUs (AMD EPYC).", "relaxations with a learned potential, and not DFT (89 atoms): 58 s on one shared H100.", "checks of the proposed structures with the learned potential PET-MAD and D3(BJ) (89 atoms): 37 s on 8 vCPUs (Intel Xeon).", "single points of a molecule or a capped cluster in HSE06-D3(BJ), ωB97M-V, r²SCAN+rVV10, in a triple-zeta basis, in PySCF, 4 runs (17 to 20 atoms): 150 to 210 s each on 16 vCPUs (AMD EPYC, Intel Xeon).", "single points of a molecule or a capped cluster in HSE06-D3(BJ), ωB97M-V, r²SCAN+rVV10, in a triple-zeta basis, in PySCF (3 atoms): 12 s on 8 vCPUs (AMD EPYC)."]}